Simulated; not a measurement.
{"formula": "MnIrPtGa", "space_group": "I-4m2", "property": "altermagnetism and spin splitting", "method": {"name": "r²SCAN", "program": "dft", "known_error": "Its classing of a given order agreed with a second analysis for all 137 antiferromagnets in our tests, so it is as sure as the calculated order and structure."}, "notes": ["The values leave out spin–orbit coupling.", "The remaining notes are on the crystal's structure and ground state.", "r²SCAN can give a metal moments that are too large, or that the real one lacks, and can choose the wrong order."], "structure": {"cell": {"a": 4.043, "c": 6.967}, "sites": [["Mn", "2a", 0, 0, 0], ["Ir", "2c", 0, 0.5, 0.25], ["Pt", "2d", 0, 0.5, 0.75], ["Ga", "2b", 0, 0, 0.5]], "relaxed_in": "r²SCAN", "starting_structure": "a calculated one from the Alexandria database"}, "values": {"is_altermagnet": false, "largest_spin_moment_within_a_sphere_μB": 3.86}, "ground_state": {"method": "r²SCAN", "program": "dft", "energy_above_hull_meV_per_atom": 9, "magnetic_order": "antiferromagnetic"}, "notes_on_the_results": {"notes": ["In the calculated order, spins are parallel out to 4.04 Å, and opposed in all of the Mn–Mn pairs at 4.51 Å and in none at 5.72 Å. The real crystal's pattern can be another.", "It isn't an altermagnet, since a translation takes one spin's atoms to the other's, which makes the two spins' bands the same at every k-point. None of the orders that were searched is one."]}}